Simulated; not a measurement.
{"formula": "NaDyIn2Cl6", "space_group": "R3", "property": "refractive index and optical absorption", "method": {"name": "r²SCAN+rVV10 by independent particles, moved to HSE06's gap, without excitons, local fields, phonons or spin–orbit coupling", "program": "our DFT code", "known_error": "We have no test with 4f electrons held in the core, and in our tests on 54 other crystals with direct gaps over 1.2 eV, it missed the refractive index measured below the gap by 3% on average."}, "notes": ["The 4f electrons of Dy are held in the core, so every transition from or to them is missing, and the real crystal can absorb light below these onsets.", "Spin–orbit coupling, which is left out, may lower the onsets.", "The onsets rest on HSE06's gap, which is too narrow in such halides, and leave out excitons, which lower a real edge and so take back part of that error. In our tests on five, that gap lay from 1.5 eV under the measured edge of absorption to 0.3 above it.", "Coordinates of k are in the reciprocal axes of the conventional cell.", "The remaining notes are on the crystal's structure and ground state.", "Dy is calculated as trivalent, with its 4f electrons held in the core, so their moment and levels are left out. Its PAW file is pslibrary's, regenerated with an added f projector that was set by agreement with VASP.", "The gap in r²SCAN+rVV10 is usually too narrow, but the 4f levels that are left out, above all Pr's and Tb's, can really lie inside a wide gap, and make the real one narrower still."], "values": {"refractive_index_at_long_wavelengths": 1.91, "electronic_permittivity": 3.63, "refractive_index_at_589_nm": 1.97, "refractive_index_at_589_nm_by_polarisation": {"across c": 1.97, "along c": 1.96}, "birefringence_at_long_wavelengths": 0.014, "birefringence_at_589_nm": 0.014, "abbe_number": 21, "onset_of_direct_absorption_at_1_per_μm_eV": 4.49, "onset_above_band_gap_eV": 0.05, "onset_of_direct_absorption_at_10_per_μm_eV": 4.61, "direct_absorption_at_589_nm_per_μm": 0, "efficiency_of_an_ideal_solar_cell_0.5_μm_thick_by_direct_absorption_percent": 0.0}, "structure": {"cell": {"a": 7.451, "c": 17.709}, "sites": [["Na", "3a", 0, 0, 0], ["Dy", "3a", 0, 0, 0.4967], ["In", "3a", 0, 0, 0.2673], ["In", "3a", 0, 0, 0.7701], ["Cl", "9b", -0.0016, 0.4273, 0.2403], ["Cl", "9b", 0.0996, 0.7423, 0.0721]], "relaxed_in": "r²SCAN+rVV10", "starting_structure": "a calculated one from the Alexandria database"}, "ground_state": {"method": "r²SCAN+rVV10", "program": "our DFT code", "energy_above_hull_meV_per_atom": 25, "magnetic_order_without_4f_moments": "none"}, "notes_on_the_results": {"notes": ["Every transition is moved up by 0.61 eV, which makes the least direct gap 4.45 eV, as in HSE06. That is also its band gap.", "The transition across r²SCAN+rVV10's least direct gap, at the zone-boundary point k = (0, 0, 1.5), is allowed: its Kane energy 2|p|²/m is 1.12 eV, as a mean over polarisations (0.00 across c and 3.4 along c).", "Some polarisation reaches 1 per μm at 4.45 eV, and at 4.55 eV all of them do, a spread of 0.10 eV. By axis, it is first reached at 4.55 eV across c and 4.45 eV along c.", "Up to 11 eV, the mean ε₂, smoothed by 0.1 eV, has peaks of 3.9 at 5.4 eV, 5.9 at 6.5 eV and 3.5 at 9.5 eV."]}, "run_times": {"this_property": ["Our DFT code, HSE06 single point with band energies (10 atoms, 3×3×3 k-mesh, bands at 4 k-points): 67 s on 16 vCPUs (Intel Xeon).", "Our DFT code, r²SCAN+rVV10 single point with independent-particle optics (10 atoms, 4×4×4 k-mesh, 100 bands, k·p interpolation between the k-points): 52 s on 4 vCPUs (Intel Xeon).", "Our DFT code, r²SCAN+rVV10 single point with independent-particle optics (10 atoms, 4×4×4 k-mesh, 1 k-point for the optics, 30 empty bands): 36 s on 4 vCPUs (Intel Xeon).", "Together these used 24 vCPU-minutes."]}}